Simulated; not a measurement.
{"conductor": "CoSi (B20)", "space_group": "P2_13 (198)", "shape": "a free-standing (100) film with both faces ending in Co and Si that, as cut, lies 0.87 Å above the next layer, of Co and Si", "atoms_in_the_bare_cut's_repeat": "Co8Si8", "nominal_thickness_nm_at_r²SCAN's_lattice": 0.88, "series": ["The (100) films of CoSi (B20) with both faces ending in Co and Si that, as cut, lies 0.87 Å above the next layer, of Co and Si"], "about": "The ballistic conductance counts the channels that are open along the current, with the atoms at rest. It's the most that this perfect periodic structure could pass, with ideal contacts, and isn't a resistivity: a real line conducts far less once it's longer than a mean free path, and roughness can scatter its surface's states most.", "method": "Plane-wave PAW DFT in VASP, in r²SCAN, PBEsol, RPBE and PBEsol+SOC, at 450 eV, with the datasets Si and Co, about 15 Å of vacuum and no dipole correction. The structure is r²SCAN's, and in PBEsol and RPBE it's scaled evenly to that method's own bulk volume, without being relaxed again. PBEsol+SOC adds spin–orbit coupling to PBEsol's converged potential, without further self-consistency. The self-consistent run, which gives the work function, has a Gaussian smearing of 0.06 eV, and k-points that span 60 Å or more. In its fixed potential we took the bands and their slopes at 196 k-points in r²SCAN. Our own script then continued each level linearly across its cell of that mesh, found the chemical potential at 300 K, and averaged the number of open channels over the electrons' energies. The bulk's values are calculated likewise, along the same direction. The nominal thickness is that of a layer that holds the conductor's atoms at the bulk's mean volume for an atom. The excess energy is at 0 K, over as much of the bulk crystal as its atoms make. 1 fΩ m² is 10⁻¹⁵ Ω m², and one quantum is 77.5 µS.", "structure_found_by": "It's a flat cut through the crystal. It keeps r²SCAN's bulk lattice along its plane, in the shortest repeat. PBEsol relaxed all its atoms, both as cut and from a shaken start with no symmetry. The shaken one ended no lower, to within 6 meV, so r²SCAN then relaxed the other. Longer repeats and other packings weren't searched, so it needn't be the lowest form, and a real film might reconstruct or break up. r²SCAN's relaxation has 0.1 eV of smearing, and k-points that span 40 Å or more. With those it also tried a start with parallel moments and one with mixed signs. The cell is 0.123 eV lower with moments, so it was relaxed again with them, and the other methods start from those. Each method's final run also started from larger moments, whose state is taken, with no further relaxation, if it's over 3 meV lower. Another magnetic order may be lower still.", "tests": "Our sums gave free electrons' exact conductance within 1% in one, two and three dimensions, but they can miscount at a node or a small gap, usually upwards, unless the mesh there is very fine. Several metals' bulk conductances are within about 1% of those that a second code, our DFT code, gave by another method, and CoSi's and CuAl2's within 3%. A finer mesh moved most tested bulks' by at most about 1%. In seven films, of Cu, Ru, Mo, NiAl, MoP, CoSi and NbAs, a cutoff of 600 eV, 5 Å more vacuum, denser k-points or a finer mesh for the bands moved r²SCAN's conductance by at most 1.1%, its excess energy by 0.4% and its work function by 0.03 eV (0.7%). ", "lab_check": "The conductance hasn't been checked against measurements. The work functions missed our check, on 24 clean faces of ten elements, in films of 1.5 nm or more, against Derry, Kern and Worth's recommended values (as arXiv:1902.07811 quotes them). On average r²SCAN's were 0.28 eV (5.9%) off, PBEsol's 0.20 eV (4.2%) and RPBE's 0.41 eV (8.7%), mostly too low, where our mark was 5%. Their changes between faces were 38 to 43% off, against a mark of 35%, though about 89% had the right sign.", "doubts": ["Some of these results are doubtful; see the notes after them."], "results": {"r²SCAN": {"ballistic_conductance_along": {"[010]": {"in_quanta_of_2e2_over_h_per_nm_of_width": 2.04, "per_area_of_the_cross_section_per_fOhm_m2": 0.18, "the_bulk's_per_fOhm_m2": 0.0657, "over_the_bulk's": 2.74, "quanta_with_the_chemical_potential_shifted_by_eV": {"-0.2": 3.06, "-0.1": 2.3, "+0.1": 1.63, "+0.2": 2.57}, "percent_in_the_up_spin": 48, "conductivity_over_the_bulk's_if_all_states_had_one_lifetime": 3.38}, "[001]": {"in_quanta_of_2e2_over_h_per_nm_of_width": 2.26, "per_area_of_the_cross_section_per_fOhm_m2": 0.2, "the_bulk's_per_fOhm_m2": 0.0657, "over_the_bulk's": 3.04, "quanta_with_the_chemical_potential_shifted_by_eV": {"-0.2": 2.99, "-0.1": 2.41, "+0.1": 2.3, "+0.2": 3.47}, "percent_in_the_up_spin": 58, "conductivity_over_the_bulk's_if_all_states_had_one_lifetime": 4.51}}, "density_of_states_at_the_chemical_potential_per_eV_and_atom_of_the_conductor": 0.223, "the_bulk's_density_of_states": 0.141, "work_function_eV": 4.62, "excess_energy_eV_per_atom": 0.301, "excess_energy_per_nominal_surface_J_m2": 2.01, "moments_in_the_atoms'_spheres_muB": {"least": -1.01, "most": 0.67, "sum": 0.92}}, "PBEsol": {"lengths_scaled_by": 1.0007, "ballistic_conductance_along": {"[010]": {"in_quanta_of_2e2_over_h_per_nm_of_width": 4.53, "per_area_of_the_cross_section_per_fOhm_m2": 0.4, "the_bulk's_per_fOhm_m2": 0.0757, "over_the_bulk's": 5.29, "quanta_with_the_chemical_potential_shifted_by_eV": {"-0.2": 3.86, "-0.1": 3.95, "+0.1": 4.87, "+0.2": 4.02}, "conductivity_over_the_bulk's_if_all_states_had_one_lifetime": 4.11}, "[001]": {"in_quanta_of_2e2_over_h_per_nm_of_width": 4.72, "per_area_of_the_cross_section_per_fOhm_m2": 0.417, "the_bulk's_per_fOhm_m2": 0.0757, "over_the_bulk's": 5.51, "quanta_with_the_chemical_potential_shifted_by_eV": {"-0.2": 3.06, "-0.1": 3.58, "+0.1": 3.76, "+0.2": 2.64}, "conductivity_over_the_bulk's_if_all_states_had_one_lifetime": 4.65}}, "density_of_states_at_the_chemical_potential_per_eV_and_atom_of_the_conductor": 0.841, "the_bulk's_density_of_states": 0.159, "work_function_eV": 4.64, "excess_energy_eV_per_atom": 0.347, "excess_energy_per_nominal_surface_J_m2": 2.31, "moments_in_the_atoms'_spheres_muB": "none"}, "RPBE": {"lengths_scaled_by": 1.0161, "ballistic_conductance_along": {"[010]": {"in_quanta_of_2e2_over_h_per_nm_of_width": 4.08, "per_area_of_the_cross_section_per_fOhm_m2": 0.355, "the_bulk's_per_fOhm_m2": 0.0754, "over_the_bulk's": 4.71, "quanta_with_the_chemical_potential_shifted_by_eV": {"-0.2": 4.28, "-0.1": 3.92, "+0.1": 4.67, "+0.2": 4.0}, "percent_in_the_up_spin": 42, "conductivity_over_the_bulk's_if_all_states_had_one_lifetime": 3.78}, "[001]": {"in_quanta_of_2e2_over_h_per_nm_of_width": 4.03, "per_area_of_the_cross_section_per_fOhm_m2": 0.351, "the_bulk's_per_fOhm_m2": 0.0754, "over_the_bulk's": 4.66, "quanta_with_the_chemical_potential_shifted_by_eV": {"-0.2": 3.1, "-0.1": 3.22, "+0.1": 4.11, "+0.2": 2.86}, "percent_in_the_up_spin": 44, "conductivity_over_the_bulk's_if_all_states_had_one_lifetime": 3.93}}, "density_of_states_at_the_chemical_potential_per_eV_and_atom_of_the_conductor": 0.779, "the_bulk's_density_of_states": 0.172, "work_function_eV": 4.46, "excess_energy_eV_per_atom": 0.275, "excess_energy_per_nominal_surface_J_m2": 1.77, "moments_in_the_atoms'_spheres_muB": {"least": -0.32, "most": 0.2, "sum": 0.04}}, "PBEsol+SOC": {"lengths_scaled_by": 1.0007, "ballistic_conductance_along": {"[010]": {"in_quanta_of_2e2_over_h_per_nm_of_width": 4.42, "per_area_of_the_cross_section_per_fOhm_m2": 0.39, "the_bulk's_per_fOhm_m2": 0.0743, "over_the_bulk's": 5.25, "quanta_with_the_chemical_potential_shifted_by_eV": {"-0.2": 3.71, "-0.1": 3.87, "+0.1": 4.79, "+0.2": 4.0}, "conductivity_over_the_bulk's_if_all_states_had_one_lifetime": 4.07}, "[001]": {"in_quanta_of_2e2_over_h_per_nm_of_width": 4.65, "per_area_of_the_cross_section_per_fOhm_m2": 0.411, "the_bulk's_per_fOhm_m2": 0.0743, "over_the_bulk's": 5.53, "quanta_with_the_chemical_potential_shifted_by_eV": {"-0.2": 2.98, "-0.1": 3.55, "+0.1": 3.74, "+0.2": 2.62}, "conductivity_over_the_bulk's_if_all_states_had_one_lifetime": 4.64}}, "density_of_states_at_the_chemical_potential_per_eV_and_atom_of_the_conductor": 0.84, "the_bulk's_density_of_states": 0.158}}, "agreement_on_the_conductance_per_area": {"[010]": {"range_across_methods_as_percent_of_their_mean": 67, "it_is": "above the bulk's in every method"}, "[001]": {"range_across_methods_as_percent_of_their_mean": 63, "it_is": "above the bulk's in every method"}}, "inside_the_film": {"about": "In r²SCAN. The shares of the conductance along [010] weigh each state by its projections on the atoms' spheres, which favour d orbitals.", "layers": 16, "spacings_of_the_top_layers_in_the_bulk_and_here_A": [[0.047, -0.031], [0.821, 0.603], [0.047, 0.289]], "percent_of_the_conductance_by_layer_from_the_top": [["Co", 10.5], ["Si", 1.1], ["Si", 2.2], ["Co", 14.8], ["Co", 10.4], ["Si", 0.6], ["Si", 0.8], ["Co", 9.5], ["Co", 9.5], ["Si", 0.8], ["Si", 0.6], ["Co", 10.4], ["Co", 14.8], ["Si", 2.2], ["Si", 1.1], ["Co", 10.5]]}, "structure_in_r²SCAN": {"repeat_A": [[4.3833, 0.0, 0.0], [0.0, 4.3833, 0.0]], "currents'_directions": {"[010]": [1.0, 0.0, 0.0], "[001]": [0.0, 1.0, 0.0]}, "atoms_A": [["Co", 5.927, 3.785, 7.578], ["Si", 5.111, 5.955, 7.547], ["Si", 3.737, 3.742, 8.15], ["Co", 7.256, 5.977, 8.439], ["Co", 4.971, 5.022, 9.733], ["Si", 5.862, 2.877, 9.715], ["Si", 7.229, 5.066, 10.535], ["Co", 3.739, 2.824, 10.625], ["Co", 5.931, 3.751, 11.875], ["Si", 5.037, 5.892, 11.965], ["Si", 3.671, 3.698, 12.785], ["Co", 7.163, 5.936, 12.767], ["Co", 5.065, 4.981, 14.061], ["Si", 5.929, 2.833, 14.35], ["Si", 7.303, 5.003, 14.953], ["Co", 3.735, 2.79, 14.922]], "their_moments_muB": [-1.01, 0.0, 0.01, 0.64, 0.17, -0.01, -0.01, 0.67, 0.67, -0.01, -0.01, 0.17, 0.64, 0.01, 0.0, -1.01]}, "notes_on_the_results": {"doubts": ["It has moments in r²SCAN, unlike the bulk in these runs. r²SCAN tends to overestimate a metal's moments, so they may be too large or spurious.", "The methods differ by over half on the largest moment, which is part of their spread."]}, "run_times": ["r²SCAN relaxation of a bulk crystal, in VASP, 2 runs (8 atoms): 38 to 70 s each on 16 vCPUs (AMD EPYC).", "r²SCAN bands of a bulk crystal, in VASP (8 atoms): 986 s on 32 vCPUs (Intel Xeon).", "PBEsol relaxation of a bulk crystal, in VASP, 2 runs (8 atoms): 15 to 37 s each on 16 vCPUs (AMD EPYC).", "PBEsol bands of a bulk crystal, in VASP (8 atoms): 560 s on 32 vCPUs (AMD EPYC).", "RPBE relaxation of a bulk crystal, in VASP, 2 runs (8 atoms): 25 to 71 s each on 16 vCPUs (AMD EPYC).", "RPBE bands of a bulk crystal, in VASP (8 atoms): 476 s on 32 vCPUs (Intel Xeon).", "PBEsol bands with spin–orbit coupling of a bulk crystal, in VASP (8 atoms): 2,521 s on 32 vCPUs (AMD EPYC).", "PBEsol relaxation of a film, in VASP, 2 runs (16 atoms): 314 to 791 s each on 16 vCPUs (AMD EPYC).", "r²SCAN relaxation of a film, in VASP, 2 runs (16 atoms): 470 to 1,071 s each on 16 vCPUs (AMD EPYC).", "r²SCAN single point of a film, in VASP, 3 runs (16 atoms): 855 to 5,701 s each on 16 vCPUs (AMD EPYC, Intel Xeon).", "r²SCAN relaxation of a film, in VASP, which ended unfinished, 2 runs (16 atoms): 1,758 to 4,709 s each on 16 vCPUs (AMD EPYC).", "r²SCAN bands of a film, in VASP (16 atoms): 2,959 s on 16 vCPUs (AMD EPYC).", "r²SCAN single point of a bulk crystal, in VASP (8 atoms): 175 s on 16 vCPUs (AMD EPYC).", "PBEsol bands of a film, in VASP (16 atoms): 1,835 s on 16 vCPUs (Intel Xeon).", "PBEsol single point of a film, in VASP (16 atoms): 513 s on 16 vCPUs (AMD EPYC).", "PBEsol single point of a bulk crystal, in VASP (8 atoms): 135 s on 16 vCPUs (Intel Xeon).", "RPBE bands of a film, in VASP (16 atoms): 1,756 s on 16 vCPUs (Intel Xeon).", "RPBE single point of a film, in VASP (16 atoms): 593 s on 16 vCPUs (AMD EPYC).", "RPBE single point of a bulk crystal, in VASP (8 atoms): 84 s on 16 vCPUs (AMD EPYC).", "PBEsol bands with spin–orbit coupling of a film, in VASP (16 atoms): 3,211 s on 16 vCPUs (Intel Xeon)."]}